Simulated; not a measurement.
{"formula": "BaRh2Sb2", "space_group": "P4/nmm", "property": "Bader charges", "method": {"name": "r²SCAN, with Bader's analysis of the density", "program": "our DFT code", "known_error": "In our tests on over 100 crystals, our DFT code's and VASP's mean charges of an element differed by 0.01 e in the median, and by about 0.3 e at most, in perchlorates, where our DFT code's match a calculation with all the electrons."}, "notes": ["Sites are numbered by element in the order of the structure's list, and are given only where an element's atoms differ by 0.05 e or more.", "A Bader charge is not an oxidation state: in a salt it's usually smaller, and in an alloy it also counts how the atoms share the space.", "Our own script averages the atoms' charges, and gives any maximum of the density on a bond between two like atoms of a non-metal or metalloid to those atoms.", "Electrons between the atoms, as in an electride, count as an atom's unless the density has a maximum there.", "The values leave out spin–orbit coupling."], "caution": "The crystal's structure or ground state is in some doubt; see the notes after the results.", "structure": {"origin_choice": 2, "cell": {"a": 4.684, "c": 10.586}, "sites": [["Ba", "2c", 0.25, 0.25, 0.2499], ["Rh", "2a", 0.75, 0.25, 0], ["Rh", "2c", 0.25, 0.25, 0.6196], ["Sb", "2b", 0.75, 0.25, 0.5], ["Sb", "2c", 0.25, 0.25, 0.8778]], "relaxed_in": "r²SCAN", "starting_structure": "a calculated one from the Open Quantum Materials Database"}, "values": {"mean_charges_e": {"Ba": 1.27, "Rh": -0.68, "Sb": 0.05}, "charges_of_unlike_sites_e": {"Rh1": -0.58, "Rh2": -0.79, "Sb1": 0.09, "Sb2": 0.01}, "mean_basin_volumes_Å3": {"Ba": 24.8, "Rh": 21.8, "Sb": 23.9}}, "ground_state": {"method": "r²SCAN", "program": "our DFT code", "energy_above_hull_meV_per_atom": 39, "magnetic_order": "none"}, "notes_on_the_results": {"notes": ["The remaining notes are on the crystal's structure and ground state.", "The crystal's relaxation began in space group P2_1/m with 10 atoms in the primitive cell, and ended within 0.03 Å of the higher symmetry of space group P4/nmm.", "The crystal lies 39 meV per atom above another structure of this formula, one from our own calculations in space group C2/c."]}, "run_times": {"this_property": ["Our DFT code, r²SCAN single point with Bader charges (10 atoms, 384 k-points): 19 s on 16 vCPUs (AMD EPYC)."]}}